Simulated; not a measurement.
{"formula": "Bi12SnO20", "space_group": "I23", "property": "vacancy", "of": {"defect": "O vacancy", "site": ["O", "8c", 0.3894, 0.3894, 0.3894], "charge": 0}, "method": {"name": "r²SCAN supercell, relaxed in a fixed cell", "program": "dft", "known_error": "In 25 pure metals the vacancy's energy was 0.3 eV from the measured one on average and up to 1.1 eV off, and O's in twelve oxides 0.8 eV and up to 1.9; no alloy or metallic compound was checked, and of magnetic compounds only two oxides, whose O vacancies were 0.3 and 0.9 eV too high."}, "notes": ["It is in a supercell of 66 atoms that repeats every 10.3 Å.", "In the compound the chemical potential of O is at most its element's, and wherever it is lower, the vacancy costs less by as much.", "Only the neutral defect was calculated, though in a crystal with a gap a charged one may cost less.", "An element's sites are numbered in the order in which the structure lists them.", "The values leave out spin–orbit coupling.", "The remaining notes are on the crystal's structure and ground state.", "With spin–orbit coupling a gap in r²SCAN is usually too narrow, so it needn't be nearer the real one than the gap without."], "caution": "The crystal's structure or ground state is in some doubt; see the notes after the results.", "values": {"formation_energy_with_its_atom_put_in_its_element_eV": 2.56, "the_same_with_no_atom_moved_eV": 3.39, "element_as": "O₂ molecules", "change_of_net_moment_muB": 0.0}, "structure": {"cell": {"a": 10.26}, "sites": [["Bi", "24f", 0.0153, 0.1767, 0.3198], ["Sn", "2a", 0, 0, 0], ["O", "8c", 0.1888, 0.1888, 0.1888], ["O", "8c", 0.3894, 0.3894, 0.3894], ["O", "24f", 0.0119, 0.3661, 0.7455]], "relaxed_in": "r²SCAN", "starting_structure": "a calculated one from the Materials Cloud three-dimensional crystals database, as copied in the data set Massive Atomic Diversity"}, "ground_state": {"method": "r²SCAN", "program": "dft", "energy_above_hull_meV_per_atom": 16, "magnetic_order": "none"}, "notes_on_the_results": {"notes": ["Of the sites that DFT relaxed, the cheapest is O2.", "Relaxing moves the nearest atom, Sn, by 0.29 Å inwards.", "The crystal's gap in r²SCAN is 2.85 eV, and the vacancy leaves 2.0 electrons in it, about 0.5 eV above the valence band.", "A learned potential (PET-OMat) gave DFT its first guesses, and found no other low minimum by pushing the atoms around this vacancy. Also relaxed: O3, 0.69 eV higher (its largest move is Bi's 0.25 Å and its highest filled level lies about 1.3 eV above the valence band); O1, 1.41 eV higher (its largest move is Bi's 0.15 Å and its highest filled level lies about 1.1 eV above the valence band).", "The remaining notes are on the crystal's structure and ground state.", "The ground state's band edges weren't searched for again with spin–orbit coupling, so its gap with that may be too wide.", "Without spin–orbit coupling, a wide gap in r²SCAN of an oxide of Bi is typically within about 10% of the measured edge of absorption."]}, "run_times": {"this_property": ["The learned potential PET-OMat, relaxations of a supercell with a vacancy (65 atoms, 3 defect positions): 39 s on 16 vCPUs (Intel Xeon).", "r²SCAN relaxation in a fixed cell, 4 runs (2×2×2 k-mesh): from 25 s (66 atoms, 6 steps) to 48 s (65 atoms, 8 steps) on 16 vCPUs (AMD EPYC), summing to 2.4 min.", "r²SCAN single point, 10 runs (65 atoms): from 13 s (2×2×2 k-mesh) to 46 s (2×2×2 k-mesh, spin-polarised) on 16 vCPUs (AMD EPYC), summing to 4.7 min.", "r²SCAN single point, 2 runs (33 atoms): 22 s (16 k-points) and 35 s (54 k-points) on 4 vCPUs (AMD EPYC).", "Together these used 2.1 vCPU-hours.", "Its runs, timed or not, include those on the perfect crystal, but not any shared ones behind its element's energy."]}}